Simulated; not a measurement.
{"formula": "Ba5La", "space_group": "Cm", "property": "a calculation that gave no result", "of": {"calculation": "the spins' linear response", "settings": {"transition": "Curie", "functional": "r2SCAN"}}, "method": {"name": "the spins' linear response, for the crystal as relaxed in r²SCAN", "program": "dft"}, "caution": "The crystal's structure or ground state is in some doubt; see the notes after the results.", "structure": {"cell": {"a": 16.098, "b": 4.519, "c": 10.286, "beta": 105.15}, "sites": [["Ba", "2a", 0, 0, 0], ["Ba", "2a", 0.0386, 0, 0.5981], ["Ba", "2a", 0.3181, 0, 0.6898], ["Ba", "2a", 0.3629, 0, 0.2402], ["Ba", "2a", 0.6622, 0, 0.3334], ["La", "2a", 0.7009, 0, 0.9326]], "relaxed_in": "r²SCAN", "starting_structure": "a calculated one from the Alexandria database"}, "ground_state": {"method": "r²SCAN", "program": "dft", "energy_above_hull_meV_per_atom": 44, "magnetic_order": "ferromagnetic"}, "notes_on_the_results": {"notes": ["The calculation in r²SCAN gave no ordering temperature. The order doesn't hold on the finer mesh, since some of its spins turn over, so there are no values.", "The remaining notes are on the crystal's structure and ground state.", "DFT often gives a metal weak moments that the real one lacks, so this one's may not be real."]}, "run_times": {"this_calculation": ["r²SCAN single point (6 atoms, 48 k-points, spin-polarised, light settings): 40 s on 4 vCPUs (Intel Xeon).", "r²SCAN single point with exchange couplings (6 atoms, 288 k-points, spin-polarised): 20 min on 16 vCPUs (Intel Xeon).", "Together these used 5.4 vCPU-hours."]}}